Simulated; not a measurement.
{"material": "AlN with Mg on 4.17% of the cation sites and Ge on 4.17% of the cation sites, stress-free", "series": ["AlN with 2 Mg on cation sites and 2 X on cation sites, in a cell of 48 formula units, stress-free: the element X changes", "AlN with 2 X on cation sites and 2 Ge on cation sites, in a cell of 48 formula units, stress-free: the element X changes", "AlN with n Mg on cation sites and n Ge on cation sites, in a cell of 48 formula units, stress-free: the number n changes"], "method": "Plane-wave PAW DFT in our DFT code, with static nuclei, in a neutral periodic cell of 48 formula units, Al44Mg2Ge2N48. Structures were searched with the learned potential PET-MAD, which also proposed the steps, and relaxed on r²SCAN+rVV10's forces at the k-point (¼, ¼, ¼). Values in r²SCAN, PBEsol and LDA are each relaxed again in that functional, on its own lattice, and HSE06's are single points on the r²SCAN+rVV10 structures. Energies, gaps and charges are taken on four k-points that include Γ, after a search for lower electronic states, which also tries spin in the main method, and in the others if the gap is narrow. A gap is between the last filled and the first empty level there, a defect's included. The smooth cutoff is centred at 570 eV, or 510 eV in HSE06. The cell's size and c/a are free, and it keeps its hexagonal shape. The cations are in one fixed quasi-random arrangement. Coordinations are Hoppe's effective ones, with their weighted bond lengths. The dopants' and vacancies' sites aren't searched again in the reversed state, so it can differ in energy. Uniform reversal is a climbing elastic band on which the columns of atoms along c are held in step. The atoms are otherwise free. A barrier is its top over the starting state. That top wasn't tested for a second unstable direction, so a lower way may lie beside it. The polarisation is half the charge that a reversal moves along c, by Berry phases. Those phases, and the images' and the reversed state's energies, are at (¼, ¼, ¼). The steepest slope is the field along c at which the band's own path would run downhill throughout. Nothing is relaxed in a field, so it only estimates the intrinsic coercive field. Real films switch by nuclei and moving walls, at lower fields. The free path holds no atoms, and its barrier depends on the cell's size. It was searched with PET-MAD, on which its way between the saddles rests. The other methods have only the saddle that is highest in the main one.", "known_errors": ["The checks against measurements give mean differences, for r²SCAN+rVV10 unless another method is named. Our marks were set beforehand. A value's is in brackets, and changes between compositions or stresses have to be within 50% of their size, with 80% going the right way.", "The polarisation, against the remanent one of AlScN, AlBN, AlYN, AlGdN, GaScN and ZnMgO films: 7% off on 15 values (mark 10%); the changes are 37% off; 6 of 6 go the right way. This met our marks.", "The steepest slope of a uniform reversal's energy against its polarisation, in stress-free cells, against alloy films' coercive fields: 4.0 times as large on 9 values (mark 50%). This missed our marks. In clamped AlScN it's 6 times. Films switch by nuclei and moving walls.", "That slope's relative changes, against those of coercive fields: the changes are 39% off; 12 of 14 go the right way. This met our marks.", "Barriers have no measured values. Other dopants weren't checked, nor the effects of vacancies.", "VASP's r²SCAN+rVV10 differs by 1% on 6 barriers (of 228 meV per formula unit on average).", "In undoped crystals, on 24 barriers (of 409 meV per formula unit on average), the differences from the RPA are 3% for r²SCAN+rVV10, 4% for r²SCAN, 8% for PBEsol, 4% for LDA and 2% for HSE06.", "The free path is searched twice, the second time harder, and the lower sound one is kept. ", "Our DFT code warns that the Berry phases' mesh is coarse, but 2×2×4 k-points changed 7 polarisations by 0.2% at most.", "Another quasi-random arrangement of the dopants changed 12 uniform barriers by 4% on average, and 19 meV per formula unit at most."], "starting_state": {"r²SCAN+rVV10": {"a_A": 3.114, "c_A": 4.99, "c_over_a": 1.603, "mean_u": 0.3816, "least_and_most_buckling_of_a_column_A": [0.5, 0.62], "volume_per_cation_site_A3": 20.95, "by_element": {"Al": {"coordination": 4.0, "bond_A": 1.889, "bader_charge_e": 2.5}, "Mg": {"coordination": 4.0, "bond_A": 2.03, "bader_charge_e": 1.69}, "Ge": {"coordination": 4.0, "bond_A": 1.874, "bader_charge_e": 2.07}, "N": {"coordination": 4.0, "bond_A": 1.892, "bader_charge_e": -2.45}}}, "gap_eV": {"r²SCAN+rVV10": 4.33, "HSE06": 5.14}}, "uniform_reversal": {"by the layered hexagonal structure": {"motion": "Each buckled layer flattens, and buckles the other way.", "barrier_meV_per_formula_unit": {"r²SCAN+rVV10": 233.7, "r²SCAN": 242.7, "PBEsol": 201.7, "LDA": 201.1, "HSE06": 231.9}, "polarisation_uC_per_cm2": {"r²SCAN+rVV10": 134.5, "r²SCAN": 134.2, "PBEsol": 133.4, "LDA": 135.5}, "steepest_slope_as_a_field_there_and_back_MV_per_cm": {"r²SCAN+rVV10": [32.1, 32.2], "r²SCAN": [32.8, 33.4], "PBEsol": [28.3, 28.3], "LDA": [28.8, 28.8]}, "reversed_state's_energy_meV_per_formula_unit": {"r²SCAN+rVV10": 1.4, "r²SCAN": 1.4, "PBEsol": 1.4, "LDA": 1.5}, "r²SCAN+rVV10": {"anions'_mean_travel_against_the_cations_A": 1.183, "effective_charge_of_an_anion_over_that_travel_e": -2.97, "images": {"charge_switched_uC_per_cm2": [0.0, 8.4, 20.9, 39.7, 66.4, 101.6, 135.8, 168.0, 203.0, 229.7, 248.4, 260.6, 269.0], "energy_meV_per_formula_unit": [0.0, 18.9, 70.3, 142.6, 208.4, 233.1, 228.2, 234.0, 208.9, 142.8, 70.4, 20.4, 1.4], "largest_force_left_eV_per_A": 0.08}}, "top": {"r²SCAN+rVV10": {"a_A": 3.275, "c_A": 4.258, "c_over_a": 1.3, "mean_u": 0.5277, "least_and_most_buckling_of_a_column_A": [-0.12, -0.1], "volume_per_cation_site_A3": 19.77, "by_element": {"Al": {"coordination": 4.3, "bond_A": 1.928, "bader_charge_e": 2.52}, "Mg": {"coordination": 4.6, "bond_A": 2.05, "bader_charge_e": 1.71}, "Ge": {"coordination": 4.4, "bond_A": 1.913, "bader_charge_e": 2.15}, "N": {"coordination": 4.3, "bond_A": 1.931, "bader_charge_e": -2.47}}}, "gap_eV": {"r²SCAN+rVV10": 3.28, "HSE06": 4.07}}}}, "lowest_free_path_found": {"search": "PET-MAD relaxed 10 paths, towards 1 reversed state. The one that was kept, by its r²SCAN+rVV10 top, began as the route by the layered hexagonal structure, taken by single columns. It has 21 high summits in PET-MAD, of which r²SCAN+rVV10 refined 1.", "barrier_meV_per_formula_unit": {"r²SCAN+rVV10": 91.2, "r²SCAN": 87.6, "PBEsol": 88.8, "LDA": 92.4, "HSE06": 87.9}, "r²SCAN+rVV10": {"barrier_eV_per_cell": 4.38, "barrier_over_the_lowest_uniform_one": 0.39, "columns_at_the_top": {"under a fifth of the way": 7, "on their way": 1, "over four fifths of the way": 16}}, "top": {"r²SCAN+rVV10": {"a_A": 3.124, "c_A": 5.057, "c_over_a": 1.619, "mean_u": 0.545, "least_and_most_buckling_of_a_column_A": [-0.65, 0.65], "volume_per_cation_site_A3": 21.37, "by_element": {"Al": {"coordination": 3.9, "bond_A": 1.884, "bader_charge_e": 2.5}, "Mg": {"coordination": 4.0, "bond_A": 2.031, "bader_charge_e": 1.69}, "Ge": {"coordination": 4.0, "bond_A": 1.868, "bader_charge_e": 2.09}, "N": {"coordination": 3.9, "bond_A": 1.887, "bader_charge_e": -2.45}}}, "gap_eV": {"r²SCAN+rVV10": 3.99, "HSE06": 4.76}}}, "changes": {"from": "AlN, stress-free", "the barrier to uniform reversal by the layered hexagonal structure, in meV per formula unit": {"r²SCAN+rVV10": 7.5, "r²SCAN": 7.9, "PBEsol": 7.2, "LDA": 7.0, "HSE06": 8.3, "methods_agree_on_the_sign": "yes"}, "the barrier on the lowest free path found, in meV per formula unit": {"r²SCAN+rVV10": -3.8, "r²SCAN": -3.8, "PBEsol": -3.7, "LDA": -3.6, "HSE06": -4.1, "methods_agree_on_the_sign": "yes"}, "the polarisation that reverses by the layered hexagonal structure, in μC/cm²": {"r²SCAN+rVV10": -0.5, "r²SCAN": -0.5, "PBEsol": -0.4, "LDA": -0.5, "methods_agree_on_the_sign": "yes"}}, "r²SCAN+rVV10_structure_at_the_top_by_the_layered_hexagonal_structure": {"cell_A": [[9.824, 0.0, 0.0], [0.0, 11.344, 0.0], [0.0, 0.0, 8.515]], "fractional_positions": {"Al": "0.0008 0.0000 0.9651; 0.1680 0.2484 0.9646; 0.9997 0.1673 0.2123; 0.1659 0.4163 0.2076; 0.9993 0.0004 0.4619; 0.1666 0.2507 0.4621; 0.0003 0.1669 0.7147; 0.1637 0.4158 0.7200; 0.9984 0.4999 0.9635; 0.1650 0.7519 0.9645; 0.0002 0.6651 0.2130; 0.1669 0.9173 0.2174; 0.9989 0.5003 0.4630; 0.1631 0.7493 0.4623; 0.0009 0.6657 0.7138; 0.1657 0.9173 0.7090; 0.3329 0.9999 0.9664; 0.4993 0.2482 0.9587; 0.3345 0.1668 0.2183; 0.5000 0.4160 0.2115; 0.4999 0.2498 0.4677; 0.3328 0.1645 0.7081; 0.3341 0.5000 0.9560; 0.4998 0.7518 0.9577; 0.3323 0.6658 0.2087; 0.5003 0.9178 0.2177; 0.5022 0.7495 0.4699; 0.3301 0.6692 0.7188; 0.4999 0.9186 0.7087; 0.6662 0.9995 0.9647; 0.8327 0.2493 0.9640; 0.6660 0.1671 0.2134; 0.8340 0.4160 0.2146; 0.6680 0.9996 0.4622; 0.8335 0.2485 0.4629; 0.6670 0.1644 0.7136; 0.8358 0.4154 0.7123; 0.6677 0.4987 0.9523; 0.8351 0.7519 0.9577; 0.8328 0.9186 0.2137; 0.6686 0.5005 0.4747; 0.8348 0.7520 0.4700; 0.6689 0.6683 0.7121; 0.8344 0.9193 0.7130", "Mg": "0.3327 0.9997 0.4622; 0.5000 0.4149 0.7163", "Ge": "0.3331 0.4999 0.4700; 0.6673 0.6658 0.2141", "N": "0.9988 0.0009 0.2260; 0.1651 0.2518 0.2261; 0.0005 0.1673 0.4772; 0.1668 0.4189 0.4789; 0.9997 0.0011 0.7288; 0.1661 0.2502 0.7285; 0.9998 0.1671 0.9775; 0.1670 0.4177 0.9757; 0.0002 0.4996 0.2267; 0.1666 0.7478 0.2260; 0.9986 0.6650 0.4768; 0.1559 0.9107 0.4752; 0.9992 0.4997 0.7279; 0.1648 0.7506 0.7287; 0.9984 0.6665 0.9777; 0.1646 0.9158 0.9800; 0.3338 0.9991 0.2185; 0.5020 0.2510 0.2290; 0.3320 0.1766 0.4744; 0.4991 0.4198 0.4698; 0.3322 0.9983 0.7344; 0.5004 0.2394 0.7262; 0.3332 0.1678 0.9809; 0.5006 0.4182 0.9825; 0.3316 0.5005 0.2308; 0.5021 0.7462 0.2293; 0.3328 0.6658 0.4782; 0.5100 0.9110 0.4757; 0.3227 0.5055 0.7242; 0.5004 0.7489 0.7256; 0.3340 0.6670 0.9762; 0.5017 0.9146 0.9794; 0.6674 0.0003 0.2260; 0.8331 0.2504 0.2271; 0.6679 0.1661 0.4764; 0.8345 0.4153 0.4753; 0.6681 0.9987 0.7287; 0.8334 0.2499 0.7276; 0.6673 0.1662 0.9782; 0.8325 0.4165 0.9793; 0.6682 0.5031 0.2322; 0.8312 0.7489 0.2299; 0.6686 0.6670 0.4764; 0.8340 0.9173 0.4760; 0.6776 0.5055 0.7234; 0.8346 0.7517 0.7250; 0.6676 0.6670 0.9778; 0.8337 0.9158 0.9786"}}, "run_times": ["one route's r²SCAN+rVV10 relaxations and elastic bands in our DFT code, with starts and steps from PET-MAD (96 atoms): 689 s on 8 vCPUs (AMD EPYC 9755).", "a search for paths with PET-MAD, and its r²SCAN+rVV10 saddles in our DFT code, 2 runs (96 atoms): 2,687 to 6,259 s each on 16 vCPUs (AMD EPYC 9755).", "r²SCAN+rVV10 single points in our DFT code, with a search for lower electronic states and Bader charges (96 atoms): 394 s on 8 vCPUs (AMD EPYC 9755).", "the phases, bands and saddle relaxed again in r²SCAN, in our DFT code, with steps from PET-MAD (96 atoms): 467 s on 8 vCPUs (AMD EPYC 9755).", "r²SCAN single points in our DFT code, with a search for lower electronic states (96 atoms): 121 s on 8 vCPUs (AMD EPYC 9755).", "the phases, bands and saddle relaxed again in PBEsol, in our DFT code, with steps from PET-MAD (96 atoms): 265 s on 8 vCPUs (AMD EPYC 9755).", "PBEsol single points in our DFT code, with a search for lower electronic states (96 atoms): 58 s on 8 vCPUs (AMD EPYC 9755).", "the phases, bands and saddle relaxed again in LDA, in our DFT code, with steps from PET-MAD (96 atoms): 224 s on 8 vCPUs (AMD EPYC 9755).", "LDA single points in our DFT code, with a search for lower electronic states (96 atoms): 57 s on 8 vCPUs (AMD EPYC 9755).", "HSE06 single points in our DFT code, with a search for lower electronic states (96 atoms): 31 s on one H100.", "r²SCAN+rVV10 single points in our DFT code, with a search for lower electronic states and Berry phases (96 atoms): 151 s on 8 vCPUs (AMD EPYC 9755).", "r²SCAN single points in our DFT code, with a search for lower electronic states and Berry phases (96 atoms): 162 s on 8 vCPUs (AMD EPYC 9755).", "PBEsol single points in our DFT code, with a search for lower electronic states and Berry phases (96 atoms): 115 s on 8 vCPUs (AMD EPYC 9755).", "LDA single points in our DFT code, with a search for lower electronic states and Berry phases (96 atoms): 104 s on 8 vCPUs (AMD EPYC 9755)."]}